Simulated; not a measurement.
{"formula": "Sc3InO2", "space_group": "Pmmn", "property": "electric field gradients and quadrupole couplings", "method": {"name": "r²SCAN", "program": "dft", "known_error": "In our tests on 74 crystals, 83 quadrupole couplings of various elements lay typically 10% from the measured ones, and within 25% four times in five, though small ones can be far off."}, "notes": ["The gradients are for atoms at rest. Vzz is the tensor's principal value of largest size. A coupling is the size of eQVzz/h, for the isotope's tabulated quadrupole moment Q (Stone, IAEA, INDC(NDS)-0833, 2021). A site's number counts its element's sites in the structure's order.", "Spin–orbit coupling is left out, which can move the gradients at and beside In. In our tests it moved some heavy elements' by next to nothing, and Bi's in Bi₂Se₃ by over half."], "caution": "Some of these results are doubtful; see the notes after them.", "structure": {"origin_choice": 2, "cell": {"a": 3.508, "b": 10.63, "c": 5.785}, "sites": [["Sc", "2a", 0.25, 0.25, 0.1911], ["Sc", "4e", 0.25, 0.0222, 0.7734], ["In", "2b", 0.25, 0.75, 0.3769], ["O", "4e", 0.25, 0.0641, 0.1231]], "relaxed_in": "r²SCAN", "starting_structure": "a calculated one from the Alexandria database"}, "values": {"sites": {"Sc1": {"Vzz_1e21_V_per_m2": -9.79, "asymmetry": 0.22, "isotope": "45Sc", "quadrupole_coupling_size_MHz": 52.1, "highest_NQR_line_MHz": 11.1}, "Sc2": {"Vzz_1e21_V_per_m2": 3.65, "asymmetry": 0.67, "isotope": "45Sc", "quadrupole_coupling_size_MHz": 19.4, "highest_NQR_line_MHz": 3.96}, "In": {"Vzz_1e21_V_per_m2": 10.5, "asymmetry": 0.44, "Vzz_axis": "along a", "isotope": "115In", "quadrupole_coupling_size_MHz": 195, "highest_NQR_line_MHz": 32.1}, "O": {"Vzz_1e21_V_per_m2": -1.04, "asymmetry": 0.03, "isotope": "17O", "quadrupole_coupling_size_MHz": 0.642, "highest_NQR_line_MHz": 0.193}}}, "ground_state": {"method": "r²SCAN", "program": "dft", "energy_above_hull_meV_per_atom": 74, "magnetic_order": "none"}, "notes_on_the_results": {"notes": ["By Löwdin's projections, In's p orbital along the axis of Vzz holds 0.79 electrons, and the two across it 1.08 each on average. These counts move charge from anions to cations, so they compare only between sites with like neighbours, and to about 0.03 electron. In our tests such counts followed large changes of a gradient, but not always those of about 10%.", "At Sc1, Sc2 and O, a coarser mesh of k-points may change the gradient by up to a quarter, or by 0.04 × 10²¹ V/m² where it is small."]}, "run_times": {"this_property": ["r²SCAN single point with electric field gradients, 2 runs (12 atoms): 9 s (440 k-points) and 14 s (832 k-points) on 16 vCPUs (AMD EPYC).", "r²SCAN single point (12 atoms, 440 k-points): 12 s on 16 vCPUs (AMD EPYC).", "Together these used 9.3 vCPU-minutes."]}}